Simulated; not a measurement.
{"formula": "GaAl7O12", "space_group": "R-3", "property": "point defect", "of": {"defect": "interstitial O"}, "method": {"name": "r²SCAN supercell at one k-point, searched from several starting structures in PBEsol, corrected for its size, and set against HSE06's band edges", "program": "VASP 6.6.1, with our DFT code for the band edges and the permittivity, and pydefect 0.10.1 for the correction", "known_error": "This sort of defect wasn't checked systematically, but donors' levels deeper than 0.1 eV were 0.4 eV from measured ones on average, and anion vacancies' 0.6 eV; formation energies were 0.5 eV off for Schottky and Frenkel pairs, nearly all in halides, and a like calculation of neutral oxygen vacancies was 0.8 eV off."}, "notes": ["Charges from +2 to −2 were calculated, in a supercell of 80 atoms whose images lie 9.6 Å apart. There, at one mean-value k-point, away from Γ, VASP relaxed 50 defect structures with PBEsol, and then, with r²SCAN, the best at each charge that the defect held. A relaxation stops, often at its first step in the second functional, once it is predicted to gain under 4 meV more in the first or 8 meV in the second, and that gain is counted. One that runs out of steps may have up to 50 meV left. The size correction (after Kumagai and Oba) uses a static permittivity of 9.6 to 12.0 by axis.", "Each charge's spin was chosen in PBEsol, at a k-point that splits degenerate levels, so a higher one may be the true one. Only its likeliest places were calculated, so a lower one may have been missed. Only the nearest neighbours are listed, so longer bonds may be left out.", "The remaining notes are on the crystal's structure and ground state.", "The gap in r²SCAN is typically 20 to 30% too narrow, by our tests."], "caution": "Some of these results are doubtful; see the notes after them.", "values": {"stable_charges": null, "transition_levels": null, "formation_energy_with_fermi_level_at_valence_band_top_eV": null, "formation_energy_with_fermi_level_in_mid_gap_eV": null}, "structure": {"cell": {"a": 9.575, "c": 13.056}, "sites": [["Ga", "6c", 0, 0, 0.1435], ["Al", "6c", 0, 0, 0.3511], ["Al", "18f", 0.0017, 0.5011, 0.1475], ["Al", "18f", 0.0024, 0.5004, 0.3514], ["O", "18f", 0.0005, 0.347, 0.7513], ["O", "18f", 0.0025, 0.1565, 0.2523], ["O", "18f", 0.0138, 0.179, 0.5833], ["O", "18f", 0.0139, 0.8276, 0.0815]], "relaxed_in": "r²SCAN", "starting_structure": "an ordered model of a disordered alloy, made by putting other elements into a structure from the Materials Project or the Crystallography Open Database and relaxing it with the learned potential PET-OMat"}, "ground_state": {"method": "r²SCAN", "program": "our DFT code", "energy_above_hull_meV_per_atom": 8, "magnetic_order": "none"}, "notes_on_the_results": {"notes": ["The band edges are HSE06's, by our DFT code, 7.4 eV apart. Aligned by the mean electrostatic potential, HSE06's valence-band top lies 0.88 eV below r²SCAN's, and its conduction-band bottom 0.15 eV above r²SCAN's, whose gap is 6.37 eV with the supercell's settings. Unless it is said below, a deep level stays put while those edges move, so its depth changes by that edge's shift.", "The defect's levels aren't settled, since at a charge of −2 a run didn't finish or didn't settle.", "The study goes on without counting those runs of the defect, so none of the numbers below is settled. As the Fermi level rises through the gap, the defect's charge goes from +2 to +1, then 0, then −2. (+2/+1) lies 0.27 eV above the valence-band top and 7.13 eV below the conduction-band bottom. (+1/0) lies 1.55 eV above the valence-band top and 5.85 eV below the conduction-band bottom. (0/−2) lies 4.14 eV above the valence-band top and 3.26 eV below the conduction-band bottom. It takes more than one electron at once (negative U), and there the charge −1 lies 0.27 eV higher.", "At a charge of −2, it has 3 Al at 1.88 to 1.98 Å, 1 Ga at 1.96 Å and 3 O at 2.16 to 2.30 Å, and one O atom has moved 1.1 Å away from it. At a charge of 0, it has 1 O at 1.48 Å, and one O atom has moved 0.7 Å away from it. At a charge of +1, with one unpaired electron and 49% of the atoms' spin on one O, it has 1 O at 1.40 Å. At a charge of +2, it has 1 O at 1.37 Å.", "Formation energy, not settled: 4.92 eV with the Fermi level in mid-gap (3.10 eV at the valence-band top and −1.60 eV at the conduction-band bottom), under the conditions of growth that favour the defect most, with a chemical potential, counted from the element at 0 K, of −1.10 eV for O, in equilibrium with O₂ gas at 1000 K and 1 bar. Under the conditions that favour it least, it costs 2.26 eV more. Where the energy is below zero, the defect would form until it had moved the Fermi level. These energies put the crystal 8 meV per atom above its competing phases of other formulas, which is within the functional's error, so it is taken as level with them, which narrows the chemical potentials' range or fixes them.", "At a charge of −2 the defect can capture a hole from the valence-band top, which frees 3.88 eV. Its luminescence isn't settled, since its levels aren't, so these numbers are only for information. The atoms then move, by 2.9 amu^½ Å in mass-weighted distance, and give 1.82 eV to phonons, so the emission peaks at 2.06 eV. Of that relaxation, 0.38 eV is the correction for the cell's size, mostly for the ions' polarisation beyond it. The motion and its forces are only those within the cell. By the forces that set off that motion, the phonons' mean energy is 51 meV, and so the Huang–Rhys factor is 35. That makes the band 0.72 eV wide at half its height in the cold, and 0.83 eV at 300 K. The two states' parabolas cross 0.58 eV up, which is the classical barrier to capture without light. Any error in HSE06's gap passes into these energies. This capture is at the level (−1/−2), 3.88 eV above the valence-band top and 3.53 eV below the conduction-band bottom. That isn't among the levels above, since the state at a charge of −1 misses being stable by 0.27 eV where it comes nearest. In that state, with one unpaired electron and 83% of the atoms' spin on two O, it has 2 Al at 1.86 Å, 2 O at 1.90 to 2.16 Å and 1 Ga at 2.03 Å, and one O atom has moved 1.0 Å away from it.", "At a charge of −2 at least one starting structure didn't settle, or rearranged the whole cell, and is left out. That near the valence-band top, and at so high a charge, (+2/+1) may not lie in the gap at all, given the error of the correction for the cell's size."]}, "run_times": {"this_property": ["Our DFT code, r²SCAN single point (40 atoms, 32 k-points): 21 s on 4 vCPUs (AMD EPYC 7R32).", "Our DFT code, HSE06 single point with band energies (40 atoms, 3×3×3 k-mesh, bands at 4 k-points): 71 s on 16 vCPUs (AMD EPYC 9R45).", "Our DFT code, r²SCAN single point with band energies (40 atoms, 54 k-points, bands at 4 k-points): 31 s on 4 vCPUs (AMD EPYC 7R43).", "Our DFT code, r²SCAN DFPT Γ-point phonons, permittivity and Born charges with their ground state (40 atoms, 32 k-points, further k-points of its own for the field's response): 69 s on 16 vCPUs (AMD EPYC).", "pydefect, finite-size charge corrections, 38 runs: 2 to 3 s each on 4 vCPUs, summing to 81 s.", "Its runs, timed or not, include those on the perfect crystal, and any on an element, but not those behind its hull of competing phases."]}}